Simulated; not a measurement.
{"formula": "Ta0.75Ti0.25B2", "space_group": "P6/mmm", "property": "random alloy", "of": {"alloy": "Ta1-xTixB2", "x": 0.25}, "method": {"name": "r²SCAN on a special quasirandom cell of 60 atoms, at 0 K and without the entropy of mixing", "program": "The DFT code, and icet 4.0 for the arrangement", "known_error": "We have no test on such alloys, and in our tests on eight alloys of two metals, the mixing energy missed the measured or fitted one by 17 meV per atom on average, and by 48 in Cu–Au."}, "notes": ["The distances are means over each shared site's 12 nearest atoms.", "Our list of phases has no other structure of this formula, so none was compared."], "values": {"mixing_energy_meV_per_atom": -25.4, "interaction_parameter_eV_per_shared_site": -0.406, "formation_energy_eV_per_atom": -0.814, "density_g_per_cm3": 10.45, "volume_Å3_per_atom": 8.96, "volume_above_vegards_law_percent": 0.1, "mean_nearest_neighbour_distances_Å": {"Ta–B": 2.42, "Ti–B": 2.4}}, "structure": {"cell": {"a": 3.078, "c": 3.277}, "sites": [[{"Ta": 0.75, "Ti": 0.25}, "1a", 0, 0, 0], ["B", "2d", "1/3", "2/3", 0.5]], "relaxed_in": "r²SCAN", "starting_structure": "one between the relaxed TaB2 and TiB2, both begun in the structure of TaB2, which is a measured one from the Crystallography Open Database"}, "ground_state": {"method": "r²SCAN", "program": "dft", "energy_above_hull_meV_per_atom": 29}, "notes_on_the_results": {"notes": ["Among measured and predicted phases the hull is of Ta5B12 (R-3m), Ti2TaB6 (P6/mmm) and Ta3B4 (Immm), and lies 54 meV per atom below the end members in this structure, from which the mixing energy is taken.", "The mixing energy takes the end members on the cell's own k-points, and would be −25.6 meV per atom with them on their usual meshes. In our tests on small cells of metals, the k-points left errors of up to 4 meV per atom in the mixing energy.", "Neither end member was found to have moments, and the cell was calculated without spin. Another cell, which was started with parallel spins on Ta, gave a mixing energy of −25.4 meV per atom, at x = 0.25.", "The structure is the supercell's average, in TaB2's symmetry, and the atoms lie up to 0.04 Å from its sites. A learned potential took the relaxation's first steps, and DFT finished it.", "The formation energy is relative to bcc Ta, ω-Ti (lower in r²SCAN than its usual form) and α-rhombohedral B."]}, "run_times": {"this_property": ["r²SCAN single point, 10 runs (3 atoms): from 3 s (448 k-points, spin-polarised) to 25 s (3,600 k-points) on 4 vCPUs, summing to 88 s.", "r²SCAN single point, 2 runs (60 atoms, 180 k-points): 2.8 to 2.9 min each on 16 vCPUs (AMD EPYC).", "r²SCAN relaxation, 3 runs (3 atoms): from 4 s (1,584 k-points, 5 steps) to 16 s (10,164 k-points, 7 steps) on 4 vCPUs, summing to 28 s.", "r²SCAN relaxation (3 atoms, 8,820 k-points, 6 steps): 3 s on one H100 GPU.", "r²SCAN relaxation, 3 runs (60 atoms, 100 k-points, 4 steps): from 2.4 min to 5.0 min (spin-polarised) on 16 vCPUs (AMD EPYC), summing to 12 min.", "r²SCAN single point with band energies, 2 runs (3 atoms, 2,028 k-points): 5 s (bands at 540 k-points) and 10 s (bands at 580 k-points) on 4 vCPUs.", "r²SCAN single point with density of states (3 atoms, 6,137 k-points): 4 s on 4 vCPUs (AMD EPYC 9R05).", "r²SCAN+SOC single point with density of states (3 atoms, 6,137 k-points): 3 s on one H100 GPU.", "The learned potential PET-MAD, first guess at the structure, which DFT may not use (3 atoms): 9 s on 4 vCPUs (Intel Xeon).", "The learned potential PET-OMat, relaxations of the shaken end members, with the choice of their supercell (60 atoms): 14 s on 4 vCPUs (Intel Xeon).", "icet and the learned potential PET-OMat, search for a special quasirandom structure, and its relaxation to start DFT from (60 atoms): 14 s on 4 vCPUs (Intel Xeon).", "Together these used 4.9 vCPU-hours and 6 s of an H100.", "Of these, the runs added for a random alloy's supercell (methods run: r²SCAN, a learned potential) used 4.9 vCPU-hours and 3 s of an H100.", "A calculation may also rest on runs that weren't added for it.", "Its runs, timed or not, include those on its pure end members."]}}